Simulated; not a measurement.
{"material": "LaIr₂ on InAs(110)", "family": "metallic compounds on III–V and II–VI semiconductors", "design": {"semiconductor": "InAs", "face": "(110)", "contact": "LaIr2"}, "name": "LaIr₂ on InAs(110)", "semiconductor": "InAs", "semiconductor_face": "(110)", "contact": "LaIr2", "contact_structure": "relaxed from COD 2310884", "contact_space_group": "Fd-3m", "spin": "none, so any magnetic order is left out", "terminating_element": null, "segregated_element": null, "method": "Periodic cells of alternating semiconductor and contact, each with two interfaces and its own orientation of the contact, which takes the strain. The learned potential PET-MAD chose each cell's endings and arrangement. Our DFT code then relaxed all but the semiconductor's middle in r²SCAN (PAW, 480 eV). A barrier joins r²SCAN's Fermi level to the bulk's HSE06 band edges through the electrostatic potential in that middle, with spin–orbit coupling in the valence edge. It and the interface energy are means of the cell's two interfaces. The interface energy is against the bulk semiconductor and the strained contact, whose strain energy is the learned potential's, at the chemical potentials given, which are in the middle of any range that is left free, and against the pure element for any added atoms. That with no reservoir has each cell at the potentials that favour it least, of those that the two crystals allow. A relaxation has settled once its forces are under 0.12 eV/Å and the next step promises under 0.03 eV, or once they are under 0.35 eV/Å and two steps have gained under 0.03 eV.", "check_against_measurements": {"summary": "This method failed its comparison with measurements on such contacts. Against 47 published barriers of cleanly laid contacts on III–V crystals, nearly all pure metals and two on an antimony-covered face, it was 0.30 eV off (root mean square), and 0.19 eV too low on average. The difference between two contacts on one crystal was 0.22 eV off, which is worse than the 0.17 eV of predicting none, though the difference between two semiconductors under one metal did beat that. These compounds, the ordered alloys and interface energies are unchecked. So these values are this method's, and aren't known to be a real contact's.", "properties": {}}, "notes": ["arsenic's chemical potential is against its layers as r²SCAN relaxed them, which lie much further apart than in grey arsenic", "every interface is clean and at 0 K; the search lets the outer 3 to 4 Å of each crystal mix, which for a reactive metal can take up most or all of the contact, as that may be only 11 Å thick", "the search is short and can miss the lowest arrangement, and the barriers have no image lowering or band bending", "the k-mesh is shifted to leave out the zone's centre, so states at a band's very edge aren't sampled; a negative barrier means that the Fermi level lies in the band, and its size is rough", "VASP supplied the band edges' small steps from the k-mesh to the true extrema, and the spin–orbit shift"], "caution": "Some of these results are doubtful; see the notes after them.", "electron_barrier_eV": -0.67, "hole_barrier_eV": 0.92, "hse06_band_gap_eV": 0.25, "interface_energy_J_per_m2": 0.22, "interface_energy_with_no_reservoir_J_per_m2": 0.92, "values_are": "means over the cells", "cells_without_a_result": 0, "barrier_standard_error_eV": 0.16, "barrier_standard_error_is": "from the difference between a cell's two interfaces", "chemical_potentials_against_the_elements_eV": {"In": -0.39, "As": -0.39, "La": -1.18, "Ir": -0.59}, "cells": [{"contact_face": "(110)", "contact_strains_percent": [-2.9, -2.9], "area_angstrom2": 79.1, "formula": "As35In34Ir35La23", "electron_barrier_eV": -0.67, "hole_barrier_eV": 0.92, "interface_energy_J_per_m2": 0.22, "rough_electron_barriers_at_the_semiconductors_upper_and_lower_faces_from_the_field_in_its_middle_eV": [-0.51, -0.84], "k_mesh": [4, 4, 1], "largest_force_eV_per_angstrom": 0.062, "relaxation_settled": true, "thickest_mixed_layer_angstrom": 2.2, "contact_atoms": 58, "contact_atoms_over_3.6_angstrom_from_the_semiconductors": 34, "structure_from_the_learned_potential": {"lattice_angstrom": [[4.319, 6.108, 0.0], [-8.638, 6.108, 0.0], [-3.982, 3.49, 39.057]], "species": ["La", "La", "La", "La", "Ir", "Ir", "Ir", "Ir", "Ir", "Ir", "Ir", "Ir", "La", "Ir", "Ir", "La", "La", "Ir", "Ir", "La", "As", "As", "In", "In", "In", "La", "In", "La", "As", "As", "As", "In", "As", "As", "As", "In", "In", "In", "In", "As", "In", "As", "In", "As", "In", "As", "In", "As", "In", "As", "In", "As", "In", "As", "In", "As", "In", "As", "In", "As", "In", "As", "In", "As", "In", "As", "In", "As", "In", "As", "In", "As", "In", "As", "In", "In", "As", "As", "As", "In", "In", "In", "In", "As", "As", "As", "La", "In", "As", "As", "In", "La", "As", "Ir", "Ir", "La", "Ir", "La", "La", "Ir", "Ir", "Ir", "Ir", "La", "Ir", "Ir", "La", "Ir", "Ir", "La", "La", "Ir", "Ir", "Ir", "Ir", "Ir", "Ir", "Ir", "Ir", "La", "La", "La", "La", "Ir", "Ir", "Ir", "Ir"], "cartesian_positions_angstrom": [[-3.704, 9.727, -16.711], [-0.487, 0.611, -16.713], [-4.766, 3.676, -16.562], [0.575, 6.706, -16.522], [-6.394, 8.239, -16.55], [0.054, 3.641, -16.46], [-4.233, 6.721, -16.422], [-2.1, 5.174, -16.395], [-6.449, 5.908, -15.244], [2.25, 4.472, -15.261], [-2.027, 7.507, -15.162], [-2.121, 2.865, -15.113], [0.596, 1.988, -13.929], [-4.276, 11.276, -13.933], [-2.098, 9.811, -13.84], [-4.728, 8.413, -13.812], [-0.36, 5.297, -13.599], [0.061, 8.213, -13.532], [2.22, 6.622, -13.784], [-3.884, 5.063, -13.59], [-1.986, 2.791, -12.405], [-2.124, 7.689, -12.336], [-6.855, 5.562, -11.832], [2.429, 4.653, -11.788], [-2.208, 5.157, -10.613], [0.233, 7.986, -10.445], [-5.471, 7.77, -10.44], [-0.092, 2.032, -10.091], [-4.682, 4.826, -9.871], [0.272, 5.004, -9.829], [-4.342, 11.162, -9.82], [-2.963, 8.847, -9.831], [-2.125, 1.748, -7.742], [-6.526, 7.781, -7.736], [-2.137, 7.636, -7.577], [-4.397, 6.133, -7.514], [0.131, 6.189, -7.418], [-0.022, 0.077, -7.391], [-2.16, 9.162, -5.399], [-4.319, 4.581, -5.399], [-6.478, 9.162, -5.399], [-4.319, 10.689, -5.399], [-2.16, 3.054, -5.399], [0.0, 4.581, -5.399], [-4.319, 6.108, -3.239], [-2.16, 7.635, -3.239], [-8.638, 6.108, -3.239], [-6.478, 7.635, -3.239], [0.0, 6.108, -3.239], [-2.16, 1.527, -3.239], [-2.16, 9.162, -1.08], [-4.319, 4.581, -1.08], [-6.478, 9.162, -1.08], [-4.319, 10.689, -1.08], [-2.16, 3.054, -1.08], [0.0, 4.581, -1.08], [-4.319, 6.108, 1.08], [-2.16, 7.635, 1.08], [-8.638, 6.108, 1.08], [-6.478, 7.635, 1.08], [0.0, 6.108, 1.08], [-2.16, 1.527, 1.08], [-2.16, 9.162, 3.239], [-4.319, 4.581, 3.239], [-6.478, 9.162, 3.239], [-4.319, 10.689, 3.239], [-2.16, 3.054, 3.239], [0.0, 4.581, 3.239], [-4.319, 6.108, 5.399], [-2.16, 7.635, 5.399], [-8.638, 6.108, 5.399], [-6.478, 7.635, 5.399], [0.0, 6.108, 5.399], [-2.16, 1.527, 5.399], [-2.176, 9.265, 7.46], [-2.176, 3.102, 7.491], [0.059, 4.504, 7.546], [-4.305, 4.647, 7.582], [-4.4, 10.692, 7.588], [-6.455, 8.966, 7.685], [-0.013, 6.114, 9.581], [-0.108, 0.187, 9.615], [-4.058, 6.189, 9.754], [-2.038, 7.828, 9.733], [-2.256, 1.7, 9.776], [-6.424, 7.608, 10.006], [-2.108, 10.603, 11.092], [-2.957, 3.768, 11.434], [-4.951, 10.72, 11.736], [-0.581, 5.14, 12.024], [-1.337, 7.744, 12.583], [1.962, 6.674, 12.858], [-6.183, 6.607, 13.154], [-4.04, 11.779, 13.936], [-3.693, 2.813, 13.973], [-4.364, 8.86, 14.012], [-1.683, 10.261, 14.059], [0.633, 3.09, 14.026], [-3.135, 5.593, 14.138], [-1.752, 8.01, 15.438], [2.652, 4.845, 15.472], [-6.094, 6.372, 15.588], [-1.8, 3.246, 15.57], [0.808, 6.919, 16.527], [-3.898, 7.16, 16.795], [-6.063, 8.678, 16.83], [-0.138, 1.053, 16.827], [0.412, 4.028, 16.855], [-1.763, 5.59, 16.845], [-3.36, 10.209, 16.954], [-4.43, 4.081, 16.942], [-1.74, 3.295, 18.299], [-6.048, 6.429, 18.346], [-1.74, 7.899, 18.252], [2.547, 4.825, 18.312], [-1.758, 10.205, 19.685], [2.56, 7.124, 19.613], [0.411, 8.647, 19.627], [-3.911, 11.724, 19.702], [0.93, 2.549, 19.708], [-3.35, 5.633, 19.656], [-0.115, 5.621, 19.612], [-4.472, 8.665, 19.734], [-1.797, 7.883, 21.053], [2.575, 4.817, 21.111], [-6.096, 6.365, 21.166], [-1.724, 3.337, 21.083]]}, "structure_relaxed_in_r2scan": {"lattice_angstrom": [[4.319, 6.108, 0.0], [-8.638, 6.108, 0.0], [-3.976, 3.417, 39.053]], "species": ["La", "La", "La", "La", "Ir", "Ir", "Ir", "Ir", "Ir", "Ir", "Ir", "Ir", "La", "Ir", "Ir", "La", "La", "Ir", "Ir", "La", "As", "As", "In", "In", "In", "La", "In", "La", "As", "As", "As", "In", "As", "As", "As", "In", "In", "In", "In", "As", "In", "As", "In", "As", "In", "As", "In", "As", "In", "As", "In", "As", "In", "As", "In", "As", "In", "As", "In", "As", "In", "As", "In", "As", "In", "As", "In", "As", "In", "As", "In", "As", "In", "As", "In", "In", "As", "As", "As", "In", "In", "In", "In", "As", "As", "As", "La", "In", "As", "As", "In", "La", "As", "Ir", "Ir", "La", "Ir", "La", "La", "Ir", "Ir", "Ir", "Ir", "La", "Ir", "Ir", "La", "Ir", "Ir", "La", "La", "Ir", "Ir", "Ir", "Ir", "Ir", "Ir", "Ir", "Ir", "La", "La", "La", "La", "Ir", "Ir", "Ir", "Ir"], "cartesian_positions_angstrom": [[-3.713, 9.746, -16.708], [-0.475, 0.651, -16.718], [-4.78, 3.709, -16.58], [0.59, 6.774, -16.539], [-6.381, 8.291, -16.529], [0.069, 3.706, -16.454], [-4.241, 6.751, -16.42], [-2.095, 5.211, -16.428], [-6.492, 5.936, -15.253], [2.286, 4.56, -15.255], [-2.034, 7.524, -15.148], [-2.118, 2.897, -15.119], [0.595, 2.062, -13.92], [-4.273, 11.33, -13.856], [-2.109, 9.863, -13.82], [-4.731, 8.467, -13.749], [-0.368, 5.354, -13.654], [0.08, 8.295, -13.464], [2.206, 6.653, -13.692], [-3.881, 5.092, -13.632], [-2.007, 2.834, -12.408], [-2.095, 7.727, -12.399], [-6.819, 5.569, -11.742], [2.388, 4.682, -11.7], [-2.221, 5.157, -10.69], [0.269, 7.925, -10.41], [-5.5, 7.871, -10.441], [-0.121, 1.996, -10.159], [-4.714, 4.732, -9.879], [0.258, 4.93, -9.794], [-4.34, 11.129, -9.784], [-2.92, 8.827, -9.829], [-2.127, 1.747, -7.722], [-6.497, 7.799, -7.717], [-2.166, 7.586, -7.545], [-4.429, 6.089, -7.571], [0.123, 6.171, -7.433], [-0.003, 0.102, -7.395], [-2.16, 9.162, -5.399], [-4.319, 4.581, -5.399], [-6.478, 9.162, -5.399], [-4.319, 10.689, -5.399], [-2.16, 3.054, -5.399], [0.0, 4.581, -5.399], [-4.319, 6.108, -3.239], [-2.16, 7.635, -3.239], [-8.638, 6.108, -3.239], [-6.478, 7.635, -3.239], [0.0, 6.108, -3.239], [-2.16, 1.527, -3.239], [-2.16, 9.162, -1.08], [-4.319, 4.581, -1.08], [-6.478, 9.162, -1.08], [-4.319, 10.689, -1.08], [-2.16, 3.054, -1.08], [0.0, 4.581, -1.08], [-4.319, 6.108, 1.08], [-2.16, 7.635, 1.08], [-8.638, 6.108, 1.08], [-6.478, 7.635, 1.08], [0.0, 6.108, 1.08], [-2.16, 1.527, 1.08], [-2.16, 9.162, 3.239], [-4.319, 4.581, 3.239], [-6.478, 9.162, 3.239], [-4.319, 10.689, 3.239], [-2.16, 3.054, 3.239], [0.0, 4.581, 3.239], [-4.319, 6.108, 5.399], [-2.16, 7.635, 5.399], [-8.638, 6.108, 5.399], [-6.478, 7.635, 5.399], [0.0, 6.108, 5.399], [-2.16, 1.527, 5.399], [-2.173, 9.269, 7.468], [-2.196, 3.135, 7.493], [0.065, 4.517, 7.543], [-4.321, 4.679, 7.564], [-4.405, 10.701, 7.576], [-6.453, 8.956, 7.716], [-0.019, 6.137, 9.608], [-0.113, 0.209, 9.63], [-4.047, 6.187, 9.794], [-2.036, 7.847, 9.708], [-2.253, 1.73, 9.756], [-6.424, 7.63, 10.021], [-2.147, 10.595, 11.125], [-2.953, 3.791, 11.423], [-5.016, 10.71, 11.717], [-0.596, 5.164, 12.05], [-1.38, 7.765, 12.616], [1.93, 6.724, 12.834], [-6.163, 6.571, 13.194], [-4.043, 11.749, 13.894], [-3.689, 2.847, 13.9], [-4.352, 8.871, 14.037], [-1.718, 10.22, 14.109], [0.652, 3.068, 14.049], [-3.141, 5.585, 14.159], [-1.716, 8.008, 15.539], [2.711, 4.852, 15.548], [-6.107, 6.373, 15.626], [-1.81, 3.207, 15.59], [0.844, 6.965, 16.592], [-3.898, 7.155, 16.824], [-6.065, 8.662, 16.87], [-0.124, 1.029, 16.847], [0.416, 4.051, 16.836], [-1.76, 5.559, 16.875], [-3.36, 10.204, 16.992], [-4.434, 4.078, 16.978], [-1.709, 3.275, 18.32], [-6.032, 6.42, 18.386], [-1.74, 7.854, 18.293], [2.524, 4.806, 18.346], [-1.742, 10.186, 19.708], [2.572, 7.107, 19.647], [0.422, 8.63, 19.659], [-3.904, 11.71, 19.726], [0.944, 2.536, 19.707], [-3.332, 5.608, 19.676], [-0.121, 5.586, 19.622], [-4.453, 8.64, 19.744], [-1.784, 7.856, 21.07], [2.56, 4.776, 21.114], [-6.064, 6.35, 21.172], [-1.722, 3.33, 21.09]]}}], "notes_on_the_results": {"notes": ["at electron barriers under 0.11 eV the Fermi level is inside r²SCAN's own conduction band, whose electrons may hold the barrier up", "in its cell the two crystals have mixed, so the interface isn't abrupt: the barrier there is that of the mixed layer found, and not of the contact's own crystal and face, and the interface energy includes the heat of that reaction, as far as this thin cell and short search let it go", "the search could add or remove atoms at the chemical potentials given, as if from a reservoir, and the interface energy includes what that gained; had the two crystals been their only source, with pure elements left over, the same cells would give 0.92 J/m², or less if those elements reacted in turn"]}, "run_times": ["structure search with the learned potential PET-MAD (127 atoms): 717 s on 16 vCPUs (AMD EPYC).", "r²SCAN relaxation in our DFT code (127 atoms): 289 s on 16 vCPUs (AMD EPYC).", "r²SCAN single point in our DFT code (127 atoms): 410 s on 60 vCPUs (AMD EPYC)."]}